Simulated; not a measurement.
{"formula": "NaLiSiAs2", "space_group": "C2/m", "property": "effective masses", "method": {"name": "r²SCAN without spin–orbit coupling or phonons, as the bare bands' conductivity masses, averaged over each edge's carriers at 300 K", "program": "The DFT code and BoltzTraP2 26.3.1"}, "notes": ["A carrier's mass is the harmonic mean over directions.", "The distance to the next band is the least at one k-point, among the states within 0.1 eV of the edge.", "Values are capped at 50 mₑ. A heavier mass is only rough, and the interpolation's noise can make it far too light.", "Coordinates of k are in the reciprocal axes of the conventional cell."], "caution": "Some of these results are doubtful; see the notes after them.", "structure": {"cell": {"a": 13.546, "b": 3.872, "c": 9.863, "beta": 124.68}, "sites": [["Na", "4i", 0.2026, 0, 0.1379], ["Li", "4i", 0.3492, 0, 0.5848], ["Si", "4i", 0.0357, 0, 0.6803], ["As", "4i", 0.1554, 0, 0.5777], ["As", "4i", 0.4399, 0, 0.155]], "relaxed_in": "r²SCAN", "starting_structure": "a calculated one from the Alexandria database"}, "values": {"electron_mass_mₑ": 0.19, "electron_masses_by_direction_mₑ": {"along b": 0.085, "at 10° from c": 0.36, "at 10° from the normal to the bc plane": 0.76}, "electron_density_of_states_mass_mₑ": 0.25, "effective_density_of_conduction_states_at_300_K_per_cm3": 3.2e+18, "conduction_bottom_at": "Γ", "distance_to_the_next_conduction_band_eV": 0.46, "hole_mass_mₑ": 0.62, "hole_masses_by_direction_mₑ": {"along b": 0.25, "along a": 1.2, "normal to the ab plane": "over 50"}, "hole_density_of_states_mass_mₑ": 1.9, "effective_density_of_valence_states_at_300_K_per_cm3": 6.4e+19, "valence_top_at": "zone-boundary point k = (1, 0, 0)", "distance_to_the_next_valence_band_eV": 0.43}, "ground_state": {"method": "r²SCAN", "program": "dft", "energy_above_hull_meV_per_atom": 46, "magnetic_order": "none"}, "notes_on_the_results": {"notes": ["Holes, whose edge lies at the zone-boundary point k = (1, 0, 0): 0.25 mₑ along b, 1.18 along a and 310 normal to the ab plane, with a harmonic mean of 0.62. Their density-of-states mass, with all bands and valleys, is 1.87 mₑ. At the edge's own wavevector, the next band lies 0.56 eV lower. Among the states within 0.1 eV of the edge, that vertical distance falls to about 0.43 eV.", "The gap of these bands, 0.28 eV, is well under HSE06's with spin–orbit coupling, 0.60, so a light band's mass is probably too light.", "The remaining notes are on the crystal's structure and ground state.", "In r²SCAN, a gap as narrow as this crystal's is often half the real one, or less."], "on_the_method": {"known_error": "These bands' gap is far from HSE06's, which our tests don't cover, and a light band's mass can then be off by a factor of two or more."}}, "run_times": {"this_property": ["r²SCAN single point with band energies (10 atoms, 108 k-points, bands at 69 k-points): 21 s on 4 vCPUs (Intel Xeon).", "r²SCAN single point with band energies, 5 runs (10 atoms, 108 k-points): from 7 s (bands at 95 k-points) to 19 s (bands at 320 k-points) on 16 vCPUs (Intel Xeon), summing to 67 s.", "BoltzTraP2, band interpolation and Boltzmann transport (10 atoms, 3 bands, 630 irreducible k-points): 23 s on 4 vCPUs (AMD EPYC).", "Together these used 21 vCPU-minutes."]}}